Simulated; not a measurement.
{"formula": "SrSb2B4O12", "space_group": "C2/c", "property": "Mössbauer parameters", "of": {"nucleus": "121Sb"}, "method": {"name": "r²SCAN", "program": "dft", "known_error": "In our tests its isomer shifts missed 16 measured ones by 0.5 mm/s on average, and its quadrupole couplings missed 83 measured ones of various elements, three of them Sb's, by 10% in the median."}, "notes": ["The parameters are for atoms at rest. Velocities are for the γ ray of 37.13 keV. The coupling is eQVzz, for the ground level's tabulated quadrupole moment Q of −543 mb (Stone, IAEA, INDC(NDS)-0833, 2021). A site's number counts its element's sites in the structure's order.", "The isomer shift is against InSb, from the density at the nucleus by a straight line that is fitted to the measured shifts of 16 sites. In our tests that line put InSb itself at +0.47 mm/s, and not at zero. How well it ranks similar crystals hasn't been tested.", "Spin–orbit coupling is left out, which can move the gradients at and beside Sb. In our tests it moved some heavy elements' by next to nothing, and Bi's in Bi₂Se₃ by over half.", "The remaining notes are on the crystal's structure and ground state.", "The gap in r²SCAN is typically 20 to 30% too narrow, by our tests."], "values": {"sites": {"Sb1": {"isomer_shift_mm_per_s": 8.82, "quadrupole_coupling_mm_per_s": -2.98, "Vzz_1e21_V_per_m2": 6.79, "asymmetry": 0.26, "Vzz_axis": "at 89° to its shortest bond (to O)"}, "Sb2": {"isomer_shift_mm_per_s": 8.87, "quadrupole_coupling_mm_per_s": 2.91, "Vzz_1e21_V_per_m2": -6.64, "asymmetry": 0.53, "Vzz_axis": "towards a neighbouring O"}}, "mean_isomer_shift_mm_per_s": 8.85}, "structure": {"cell": {"a": 6.787, "b": 11.693, "c": 11.272, "beta": 100.93}, "sites": [["Sr", "4e", 0, 0.5351, 0.25], ["Sb", "4c", 0.25, 0.25, 0], ["Sb", "4e", 0, 0.1944, 0.25], ["B", "8f", 0.1222, 0.0248, 0.8916], ["B", "8f", 0.1527, 0.1672, 0.6164], ["O", "8f", 0.0361, 0.2581, 0.576], ["O", "8f", 0.0773, 0.0569, 0.6206], ["O", "8f", 0.1468, 0.325, 0.3387], ["O", "8f", 0.1712, 0.0786, 0.3499], ["O", "8f", 0.2063, 0.1815, 0.1514], ["O", "8f", 0.2201, 0.4063, 0.0626]], "relaxed_in": "r²SCAN", "starting_structure": "a guess, made by putting other elements into another crystal's structure, and relaxing or resizing it with learned potentials"}, "ground_state": {"method": "r²SCAN", "program": "dft", "energy_above_hull_meV_per_atom": 0, "magnetic_order": "none"}, "notes_on_the_results": {"notes": ["By Löwdin's projections, Sb1's valence shell holds 0.95 s and 1.71 p electrons, of which the p orbital along the axis of Vzz holds 0.55 electrons, and the two across it 0.58 each on average; Sb2's valence shell holds 0.95 s and 1.70 p electrons, of which the p orbital along the axis of Vzz holds 0.57 electrons, and the two across it 0.56 each on average. These counts move charge from anions to cations, so they compare only between sites with like neighbours, and to about 0.03 electron. In our tests an imbalance of under 0.2 electron followed the gradient poorly. In a few test crystals an s electron was worth about −19 mm/s of shift, and a p electron +1."]}, "run_times": {"this_property": ["r²SCAN single point with electric field gradients (38 atoms, 108 k-points): 15 s on 16 vCPUs (AMD EPYC).", "r²SCAN single point (38 atoms, 108 k-points): 29 s on 16 vCPUs (AMD EPYC).", "Together these used 12 vCPU-minutes."]}}